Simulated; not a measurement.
{"formula": "LaMgRh", "space_group": "Pnma", "property": "electric field gradients and quadrupole couplings", "method": {"name": "r²SCAN", "program": "dft", "known_error": "In our tests on 74 crystals, 83 quadrupole couplings of various elements lay typically 10% from the measured ones, and within 25% four times in five, though small ones can be far off."}, "notes": ["The gradients are for atoms at rest. Vzz is the tensor's principal value of largest size. A coupling is the size of eQVzz/h, for the isotope's tabulated quadrupole moment Q (Stone, IAEA, INDC(NDS)-0833, 2021).", "The remaining notes are on the crystal's structure and ground state.", "A crystal with this formula and space group has been made, but this one began from another, predicted structure, and needn't have the same arrangement of atoms."], "caution": "Some of these results are doubtful; see the notes after them.", "structure": {"cell": {"a": 7.303, "b": 4.171, "c": 8.886}, "sites": [["La", "4c", 0.0322, 0.25, 0.1815], ["Mg", "4c", 0.1329, 0.25, 0.5539], ["Rh", "4c", 0.2532, 0.25, 0.869]], "relaxed_in": "r²SCAN", "starting_structure": "a calculated one from the Alexandria database"}, "values": {"sites": {"La": {"Vzz_1e21_V_per_m2": -3.72, "asymmetry": 0.65, "Vzz_axis": "along b", "isotope": "139La", "quadrupole_coupling_size_MHz": 18.5, "highest_NQR_line_MHz": 3.8}, "Mg": {"Vzz_1e21_V_per_m2": -0.39, "asymmetry": 0.51, "isotope": "25Mg", "quadrupole_coupling_size_MHz": 1.87, "highest_NQR_line_MHz": 0.535}, "Rh": {"Vzz_1e21_V_per_m2": -8.88, "asymmetry": 0.19}}}, "ground_state": {"method": "r²SCAN", "program": "dft", "energy_above_hull_meV_per_atom": 0, "magnetic_order": "none"}, "notes_on_the_results": {"notes": ["At Mg and Rh, a coarser mesh of k-points may change the gradient by up to a quarter, or by 0.04 × 10²¹ V/m² where it is small."]}, "run_times": {"this_property": ["r²SCAN single point with electric field gradients (12 atoms, 660 k-points): 12 s on 16 vCPUs (AMD EPYC).", "r²SCAN single point with electric field gradients (12 atoms, 320 k-points): 16 s on 4 vCPUs (AMD EPYC).", "Together these used 4.3 vCPU-minutes."]}}